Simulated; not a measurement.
{"material": "amorphous In₄₁Si₂₄Sn₂₃Mg₁₂ oxide", "family": "amorphous oxide semiconductors", "design": {"base": "In", "second": "Mg", "second_percent": 12, "third": "Si", "third_percent": 24, "fourth": "Sn", "fourth_percent": 23}, "nominal_atomic_percent": {"In": 15.33, "Mg": 4.49, "O": 62.62, "Si": 8.97, "Sn": 8.6}, "method": "One cell of this glass, which learned potentials quenched from the melt and DFT then relaxed. One cell's values scatter about the glass's. Springs kept the hot anions from pairing. So fast a quench leaves more disorder than a real glass has, and the composition may really crystallise or unmix. VASP then calculated the cells in r²SCAN+rVV10 at one k-point, without spin. A cell counts as relaxed if no force is over 0.15 eV/Å. A learned potential proposes how the ions follow a strain or a field, and directions in which it slides are pinned. That can leave one cell's modulus a fifth too high. The moduli are Voigt's averages, an upper bound. Neighbours are counted within 1.32 times the cation's usual distance to its three nearest anions, and their means are over the cations. The mean bond length averages each kind of bond's median. The formation energy is from the elements' crystals and molecules, whose runs had their own cutoff and k-meshes, with no correction. The electrons' responses are plain r²SCAN's. The spectrum is of independent electrons on a finer mesh, with the empty bands raised by HSE06's shift. Tauc's line is fitted where α is 30,000 to 200,000 per cm, and no gap is given where it ends well below the cells' lowest transitions. The index is at 633 nm, from ε∞ in a finite field, with that spectrum's dispersion.", "check_against_measurements": {"summary": "Against measurements on dense films and bulk glasses of oxides and oxynitrides, this method's mean error, and its root-mean-square error in a change, were: density 1% low and 5% (45 cases); Young's modulus 18% low and 21% (29 cases); index 1% high and 3% (34 cases); dielectric constant κ 3% low and 37% (76 cases); Tauc gap 13% low and 23% (31 cases, and 1 with no value). Over amorphous materials of all sorts, they were 1% high and 2% for 50 bond lengths, and 1% high and 13% for 53 coordination numbers. No formation energy or thermal conductivity was compared.", "properties": {"density": {"bar": "met", "least_change_taken_as_resolved": "12%"}, "Young's modulus": {"bar": "missed, with an error in a change of 21% (23% among films), against a bar of 11% and 64% for predicting no change", "least_change_taken_as_resolved": "26%"}, "refractive index": {"bar": "missed, with an error in a change of 4.1% among films, against a bar of 3.5% and 19% for predicting no change", "least_change_taken_as_resolved": "7%"}, "dielectric constant κ": {"bar": "missed, with an error in a change of 37% (45% among films), against a bar of 15% and 90% for predicting no change", "least_change_taken_as_resolved": "57%"}, "mean bond length": {"bar": "missed, with an error in a change of 2.7% among films, against a bar of 2% and 22% for predicting no change", "least_change_taken_as_resolved": "4%"}, "mean coordination number": {"bar": "missed, with an error in a change of 13% (15% among films), against a bar of 10% and 69% for predicting no change", "least_change_taken_as_resolved": "17%"}}}, "atoms_in_the_cell": {"In": 14, "Mg": 5, "O": 60, "Si": 9, "Sn": 8}, "density_g_per_cm3": 5.258, "youngs_modulus_gpa": 94.59, "mean_coordination": 5.222, "mean_bond_length_angstrom": 2.013, "formation_energy_ev_per_atom": -2.234, "static_dielectric_constant": 11.22, "refractive_index": 1.867, "bulk_modulus_gpa": 85.719, "shear_modulus_gpa": 35.936, "electronic_dielectric_constant": 3.376, "hse06_gap_between_levels_at_gamma_ev": 3.221, "failures": [], "structure_from_the_learned_potential": {"cubic_cell_side_angstrom": 10.731, "positions_angstrom": {"In": [[5.252, 8.436, 6.217], [7.361, 0.358, 1.083], [1.392, 8.608, 5.093], [2.718, 5.7, 5.055], [2.191, 1.359, 9.47], [4.065, 6.475, 2.36], [7.712, 2.964, 9.64], [2.727, 7.19, 9.686], [0.888, 4.32, 10.086], [8.296, 8.769, 9.149], [7.98, 10.696, 4.419], [4.491, 2.845, 5.669], [7.263, 5.917, 8.133], [0.682, 3.285, 5.18]], "Mg": [[8.249, 3.001, 5.471], [9.929, 3.675, 2.492], [9.172, 8.386, 1.551], [0.412, 0.834, 3.791], [4.804, 10.489, 9.112]], "O": [[4.224, 0.892, 5.666], [5.925, 10.07, 7.427], [10.672, 4.819, 6.875], [4.588, 6.594, 4.527], [9.907, 10.494, 5.043], [5.993, 2.296, 0.942], [3.997, 8.757, 9.847], [8.531, 10.36, 7.701], [8.016, 4.048, 2.04], [9.66, 6.839, 2.841], [3.324, 9.255, 5.978], [6.435, 6.691, 6.365], [2.575, 3.775, 5.748], [0.917, 6.349, 9.193], [6.347, 9.23, 4.573], [1.951, 6.937, 6.458], [4.888, 3.923, 7.329], [6.381, 9.998, 10.397], [8.107, 4.005, 7.35], [9.154, 9.769, 10.718], [10.374, 0.1, 2.065], [10.041, 2.354, 6.753], [1.599, 9.913, 3.345], [6.413, 3.618, 4.854], [7.396, 4.923, 10.007], [9.062, 7.08, 8.172], [3.369, 3.069, 1.183], [2.513, 3.528, 8.878], [5.235, 8.541, 2.097], [5.262, 6.303, 0.589], [4.093, 1.158, 10.298], [1.655, 2.407, 3.29], [10.19, 7.244, 5.371], [7.774, 9.464, 2.526], [6.494, 7.733, 8.876], [2.521, 6.532, 0.933], [7.074, 7.036, 3.237], [0.134, 4.871, 1.193], [0.427, 8.316, 1.464], [7.217, 1.264, 3.011], [2.838, 4.77, 3.052], [9.775, 2.493, 4.1], [0.271, 0.638, 8.806], [3.907, 5.872, 8.674], [0.88, 2.3, 0.099], [7.37, 1.22, 5.998], [1.533, 10.432, 0.45], [9.836, 3.63, 9.183], [0.469, 8.962, 7.089], [1.528, 0.586, 5.934], [0.183, 5.032, 3.964], [8.447, 5.228, 4.791], [4.372, 2.619, 3.476], [6.749, 1.477, 8.613], [5.732, 4.961, 2.678], [3.173, 0.254, 8.013], [8.682, 1.749, 0.294], [7.727, 7.454, 0.576], [2.059, 7.183, 3.616], [4.901, 3.681, 9.862]], "Si": [[0.976, 9.803, 1.845], [7.108, 0.466, 7.416], [3.061, 0.108, 6.406], [9.714, 3.738, 7.599], [6.516, 8.546, 3.096], [9.715, 6.127, 4.314], [4.552, 2.541, 0.209], [2.985, 3.167, 2.768], [3.986, 4.283, 8.619]], "Sn": [[10.385, 0.694, 0.031], [6.319, 3.018, 2.84], [6.452, 5.689, 4.621], [10.466, 0.103, 6.967], [5.699, 8.144, 10.718], [0.905, 6.428, 2.145], [0.144, 6.886, 7.348], [7.121, 5.635, 1.168]]}}, "structure_relaxed_by_dft": {"cubic_cell_side_angstrom": 10.711, "positions_angstrom": {"In": [[5.246, 8.417, 6.233], [7.351, 0.349, 1.078], [1.393, 8.588, 5.089], [2.714, 5.677, 5.066], [2.193, 1.36, 9.453], [4.058, 6.45, 2.359], [7.691, 2.964, 9.667], [2.677, 7.214, 9.656], [0.899, 4.31, 10.069], [8.26, 8.754, 9.128], [7.967, 10.685, 4.41], [4.493, 2.834, 5.642], [7.221, 5.892, 8.127], [0.673, 3.267, 5.176]], "Mg": [[8.23, 3.004, 5.465], [9.932, 3.626, 2.465], [9.169, 8.387, 1.552], [0.415, 0.818, 3.789], [4.802, 10.476, 9.098]], "O": [[4.23, 0.883, 5.641], [5.917, 10.056, 7.423], [10.64, 4.804, 6.864], [4.575, 6.569, 4.532], [9.891, 10.453, 5.034], [6.001, 2.324, 0.915], [3.968, 8.761, 9.833], [8.517, 10.346, 7.685], [8.017, 4.041, 2.046], [9.63, 6.809, 2.816], [3.314, 9.233, 5.964], [6.448, 6.69, 6.353], [2.568, 3.74, 5.736], [0.886, 6.331, 9.174], [6.329, 9.212, 4.583], [1.936, 6.913, 6.46], [4.875, 3.98, 7.267], [6.362, 9.979, 10.378], [8.079, 3.992, 7.348], [9.146, 9.751, 10.688], [10.361, 0.085, 2.062], [10.008, 2.335, 6.744], [1.61, 9.894, 3.349], [6.398, 3.604, 4.846], [7.396, 4.928, 10.01], [9.02, 7.069, 8.149], [3.374, 3.097, 1.156], [2.512, 3.531, 8.84], [5.215, 8.526, 2.099], [5.268, 6.283, 0.603], [4.092, 1.162, 10.279], [1.641, 2.394, 3.259], [10.165, 7.231, 5.35], [7.76, 9.447, 2.532], [6.453, 7.718, 8.851], [2.518, 6.512, 0.92], [7.057, 7.023, 3.236], [0.147, 4.847, 1.195], [0.441, 8.295, 1.469], [7.174, 1.249, 3.003], [2.832, 4.756, 3.054], [9.748, 2.463, 4.094], [0.277, 0.644, 8.788], [3.887, 5.898, 8.669], [0.891, 2.296, 0.116], [7.35, 1.229, 5.984], [1.547, 10.409, 0.444], [9.823, 3.603, 9.182], [0.468, 8.944, 7.096], [1.522, 0.587, 5.915], [0.192, 5.012, 3.957], [8.43, 5.2, 4.781], [4.363, 2.597, 3.451], [6.748, 1.487, 8.609], [5.729, 4.952, 2.681], [3.174, 0.262, 7.991], [8.68, 1.747, 0.32], [7.721, 7.465, 0.573], [2.06, 7.163, 3.618], [4.907, 3.679, 9.795]], "Si": [[0.997, 9.783, 1.844], [7.096, 0.477, 7.406], [3.058, 0.11, 6.384], [9.686, 3.719, 7.598], [6.495, 8.536, 3.101], [9.693, 6.102, 4.295], [4.555, 2.557, 0.183], [2.977, 3.154, 2.744], [3.976, 4.308, 8.576]], "Sn": [[10.373, 0.69, 0.03], [6.311, 3.014, 2.828], [6.437, 5.674, 4.624], [10.443, 0.101, 6.957], [5.667, 8.125, 10.697], [0.912, 6.405, 2.145], [0.12, 6.872, 7.331], [7.139, 5.648, 1.188]]}}, "run_times": ["melt and quench on the learned potential PET-MAD-S 1.6 (with VASP's single points, to correct its pressure), 6 runs (96 to 104 atoms): 2,412 to 3,794 s each on 16 vCPUs (AMD EPYC).", "r²SCAN+rVV10 relaxation in VASP, 6 runs (96 to 104 atoms): 1,229 to 6,366 s each on 16 vCPUs (AMD EPYC).", "r²SCAN response to a field in VASP, 4 runs (96 to 104 atoms): 1,995 to 3,072 s each on 16 vCPUs (AMD EPYC).", "r²SCAN+rVV10 force constants in VASP, 4 runs (96 to 104 atoms): 692 to 1,119 s each on 16 vCPUs (AMD EPYC, Intel Xeon).", "r²SCAN+rVV10 elastic constants in VASP, 6 runs (96 to 104 atoms): 1,275 to 2,246 s each on 16 vCPUs (AMD EPYC, Intel Xeon).", "HSE06 levels in VASP, 4 runs (96 to 104 atoms): 214 to 324 s each on 16 vCPUs (AMD EPYC).", "r²SCAN optical spectrum in VASP, 4 runs (96 to 104 atoms): 1,355 to 2,183 s each on 16 vCPUs (AMD EPYC)."]}